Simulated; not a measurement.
{"formula": "RuBr4", "space_group": "P2/m", "property": "orbital make-up of the electronic states", "method": {"name": "r²SCAN+rVV10, with Löwdin's projections of the states", "program": "our DFT code", "known_error": "In our tests on 61 crystals, our DFT code and VASP agreed within 0.05 eV on a centre and 1 point on a share nine times in ten, but another choice of orbitals often changes a share by 10 to 60% of itself, and typically moves a centre by 0.1 eV, or by 0.3 for an early metal's d and 0.7 for a metal's p."}, "notes": ["Our DFT code projects the states on free atoms' orbitals, made orthogonal by Löwdin's method, and our own script averages over energy, so counts and shares are approximate.", "A shell's centre is the mean energy of the middle 80% of its filled states, over all its element's atoms, and its marks are the means around their 10% and 90% points. Its count includes its share of the bonds, so a formally empty shell has one too.", "Energies are from the valence-band top, and states are counted down to −12 eV, or −17 for Br 4p. A shell may have gaps between its marks, so its centre is a mean and needn't be a level. Weight in a distant band can pull a mark far out, and the centre too.", "The shares of the highest filled and the lowest empty state are means over any states that are degenerate with them. Those within 0.3 eV can differ, since a flatter band nearby can outweigh that state.", "The rest of the states lies in shells that aren't named, such as most elements' outer s, or in no orbital, as between the atoms. Most metals' empty p shells aren't projected on, so their neighbours' counts and shares take in part of that weight.", "These states are calculated without spin–orbit coupling, which would split Br 4p.", "The remaining notes are on the crystal's structure and ground state.", "Without a U, the gap in r²SCAN+rVV10 of a compound with moments on an open d shell can be several times too narrow.", "r²SCAN+rVV10 can choose the wrong magnetic order, or give one to a crystal that really has none."], "caution": "The crystal's structure or ground state is in some doubt; see the notes after the results.", "values": {"filled_shells": {"Ru 4d": {"electrons_per_atom": 6.6, "centre_eV": -2.65, "lower_mark_eV": -4.5, "upper_mark_eV": -0.3}, "Br 4p": {"electrons_per_atom": 5.2, "centre_eV": -2.28, "lower_mark_eV": -4.5, "upper_mark_eV": -0.4}}, "shares_within_0.3_eV_of_the_valence_band_top_percent": {"Br 4p": 67, "Ru 4d": 33, "the rest": 1}, "shares_within_0.3_eV_of_the_conduction_band_bottom_percent": {"Ru 4d": 60, "Br 4p": 39, "the rest": 1}, "shares_of_the_highest_filled_state_percent": {"Br 4p": 73, "Ru 4d": 26}, "shares_of_the_lowest_empty_state_percent": {"Ru 4d": 67, "Br 4p": 32, "the rest": 1}}, "structure": {"cell": {"a": 5.875, "b": 3.715, "c": 6.222, "beta": 92.31}, "sites": [["Ru", "1a", 0, 0, 0], ["Br", "2m", 0.262, 0, 0.3092], ["Br", "2n", 0.2226, 0.5, 0.8332]], "relaxed_in": "r²SCAN+rVV10", "starting_structure": "a calculated one from the Alexandria database"}, "ground_state": {"method": "r²SCAN+rVV10", "program": "our DFT code", "energy_above_hull_meV_per_atom": 0, "magnetic_order": "antiferromagnetic"}, "notes_on_the_results": {"notes": ["The remaining notes are on the crystal's structure and ground state.", "In its magnetic order, a distortion shifts atoms by up to 0.01 Å, which is averaged out in the structure that is given.", "The ground state leaves out spin–orbit coupling, which is strong on Ru, and can change or remove the moments, and with them the order and any gap."]}, "run_times": {"this_property": ["Our DFT code, r²SCAN+rVV10 single point with density of states (20 atoms, 4×4×4 k-mesh, 8×8×8 k-mesh for the density of states, spin-polarised): 2.4 min on 16 vCPUs (Intel Xeon)."]}}